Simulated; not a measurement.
{"material": "amorphous Al₅₉Si₂₆Zr₁₅ oxide", "family": "amorphous high-κ oxides", "design": {"base": "Al", "second": "Si", "second_percent": 26, "third": "Zr", "third_percent": 15, "fourth": null, "fourth_percent": 0, "nitrogen": 0}, "nominal_atomic_percent": {"Al": 21.81, "O": 63.03, "Si": 9.61, "Zr": 5.55}, "method": "One cell of this glass, which learned potentials quenched from the melt and DFT then relaxed. One cell's values scatter about the glass's. Springs kept the hot anions from pairing. So fast a quench leaves more disorder than a real glass has, and the composition may really crystallise or unmix. VASP then calculated the cells in r²SCAN+rVV10 at one k-point, without spin. A cell counts as relaxed if no force is over 0.15 eV/Å. A learned potential proposes how the ions follow a strain or a field, and directions in which it slides are pinned. That can leave one cell's modulus a fifth too high. The moduli are Voigt's averages, an upper bound. Neighbours are counted within 1.32 times the cation's usual distance to its three nearest anions, and their means are over the cations. The mean bond length averages each kind of bond's median. The formation energy is from the elements' crystals and molecules, whose runs had their own cutoff and k-meshes, with no correction. The electrons' responses are plain r²SCAN's. The spectrum is of independent electrons on a finer mesh, with the empty bands raised by HSE06's shift. Tauc's line is fitted where α is 30,000 to 200,000 per cm, and no gap is given where it ends well below the cells' lowest transitions. The index is at 633 nm, from ε∞ in a finite field, with that spectrum's dispersion.", "check_against_measurements": {"summary": "Against measurements on dense films and bulk glasses of oxides and oxynitrides, this method's mean error, and its root-mean-square error in a change, were: density 1% low and 5% (45 cases); Young's modulus 18% low and 21% (29 cases); index 1% high and 3% (34 cases); dielectric constant κ 3% low and 37% (76 cases); Tauc gap 13% low and 23% (31 cases, and 1 with no value). Over amorphous materials of all sorts, they were 1% high and 2% for 50 bond lengths, and 1% high and 13% for 53 coordination numbers. No formation energy or thermal conductivity was compared.", "properties": {"density": {"bar": "met", "least_change_taken_as_resolved": "12%"}, "Young's modulus": {"bar": "missed, with an error in a change of 21% (23% among films), against a bar of 11% and 64% for predicting no change", "least_change_taken_as_resolved": "26%"}, "refractive index": {"bar": "missed, with an error in a change of 4.1% among films, against a bar of 3.5% and 19% for predicting no change", "least_change_taken_as_resolved": "7%"}, "dielectric constant κ": {"bar": "missed, with an error in a change of 37% (45% among films), against a bar of 15% and 90% for predicting no change", "least_change_taken_as_resolved": "57%"}, "Tauc gap": {"bar": "missed, with an error in a change of 23%, against a bar of 9% and 39% for predicting no change", "least_change_taken_as_resolved": "26%"}, "mean bond length": {"bar": "missed, with an error in a change of 2.7% among films, against a bar of 2% and 22% for predicting no change", "least_change_taken_as_resolved": "4%"}, "mean coordination number": {"bar": "missed, with an error in a change of 13% (15% among films), against a bar of 10% and 69% for predicting no change", "least_change_taken_as_resolved": "17%"}}}, "atoms_in_the_cell": {"Al": 22, "O": 65, "Si": 10, "Zr": 6}, "density_g_per_cm3": 3.355, "youngs_modulus_gpa": 114.631, "mean_coordination": 4.684, "mean_bond_length_angstrom": 1.842, "formation_energy_ev_per_atom": -3.206, "static_dielectric_constant": 8.54, "refractive_index": 1.719, "tauc_gap_ev": 5.542, "bulk_modulus_gpa": 91.083, "shear_modulus_gpa": 44.422, "electronic_dielectric_constant": 2.901, "hse06_gap_between_levels_at_gamma_ev": 5.514, "failures": [], "structure_from_the_learned_potential": {"cubic_cell_side_angstrom": 10.681, "positions_angstrom": {"Al": [[3.453, 8.94, 5.169], [5.706, 8.808, 9.225], [8.155, 3.627, 9.168], [4.938, 5.521, 2.383], [6.481, 2.705, 1.65], [2.124, 7.798, 2.728], [3.638, 7.722, 0.156], [9.641, 10.287, 6.078], [3.074, 3.734, 8.932], [8.219, 1.713, 4.267], [0.372, 2.034, 4.596], [7.5, 8.426, 6.75], [3.196, 5.739, 4.731], [2.453, 4.957, 1.337], [10.075, 8.837, 3.444], [7.749, 0.642, 9.594], [0.318, 4.723, 9.561], [1.734, 2.302, 1.697], [7.64, 6.115, 7.929], [7.776, 5.26, 0.622], [3.03, 7.801, 7.679], [9.17, 7.114, 5.225]], "O": [[8.212, 0.658, 0.605], [1.659, 6.968, 8.211], [5.449, 8.344, 0.254], [2.709, 9.27, 6.748], [6.359, 10.415, 8.99], [9.971, 8.8, 5.212], [2.0, 4.53, 10.098], [4.195, 2.043, 4.255], [6.713, 7.827, 8.205], [10.474, 6.313, 10.031], [0.293, 10.671, 7.161], [0.944, 9.128, 2.727], [7.976, 10.106, 6.685], [9.771, 3.493, 10.009], [4.379, 4.608, 5.537], [10.273, 9.598, 0.468], [1.335, 6.317, 2.14], [3.9, 6.075, 0.874], [9.721, 7.105, 3.457], [3.841, 6.708, 6.553], [7.998, 3.29, 5.14], [1.726, 1.776, 3.375], [4.339, 0.532, 7.185], [3.611, 2.122, 9.484], [9.106, 4.908, 1.72], [10.095, 3.065, 3.457], [5.705, 2.848, 6.772], [4.015, 8.257, 9.073], [7.468, 3.483, 0.399], [5.203, 8.8, 5.26], [7.697, 5.409, 9.552], [7.824, 2.109, 2.619], [3.152, 8.676, 1.597], [5.296, 6.533, 3.817], [7.445, 7.761, 5.025], [0.906, 3.907, 1.694], [0.413, 4.796, 7.826], [8.951, 9.941, 2.738], [2.835, 0.845, 1.017], [9.566, 5.355, 5.147], [8.756, 7.142, 6.976], [6.705, 1.189, 5.044], [10.562, 3.14, 6.032], [3.321, 5.057, 3.07], [1.442, 0.003, 9.339], [3.266, 3.2, 1.201], [9.324, 0.324, 9.009], [8.533, 4.364, 7.497], [7.911, 8.666, 0.661], [9.69, 0.897, 4.865], [1.727, 4.848, 5.393], [1.753, 8.11, 10.458], [3.154, 10.267, 4.106], [6.344, 5.648, 6.853], [5.835, 3.982, 2.683], [6.329, 8.639, 2.78], [0.301, 1.38, 1.175], [1.871, 1.332, 5.622], [5.41, 1.65, 0.808], [6.648, 6.36, 1.428], [10.426, 8.638, 8.738], [7.4, 2.096, 8.677], [2.719, 7.496, 4.353], [4.258, 4.821, 8.334], [2.189, 3.006, 7.515]], "Si": [[2.906, 1.122, 4.331], [0.676, 7.469, 9.364], [4.782, 5.398, 6.942], [8.855, 9.933, 1.139], [6.03, 7.914, 4.208], [3.906, 1.917, 0.386], [6.604, 8.009, 1.336], [1.188, 4.044, 6.689], [9.104, 4.061, 6.02], [10.649, 10.227, 8.722]], "Zr": [[10.514, 5.213, 3.061], [6.266, 1.027, 7.095], [5.702, 3.153, 4.849], [9.503, 2.71, 1.355], [1.511, 9.934, 0.848], [2.456, 0.678, 7.53]]}}, "structure_relaxed_by_dft": {"cubic_cell_side_angstrom": 10.681, "positions_angstrom": {"Al": [[3.459, 8.943, 5.167], [5.698, 8.796, 9.221], [8.157, 3.621, 9.169], [4.945, 5.513, 2.386], [6.497, 2.69, 1.653], [2.127, 7.8, 2.724], [3.627, 7.713, 0.146], [9.644, 10.291, 6.073], [3.079, 3.731, 8.933], [8.207, 1.695, 4.268], [0.373, 2.039, 4.588], [7.509, 8.425, 6.756], [3.196, 5.736, 4.731], [2.461, 4.955, 1.344], [10.082, 8.843, 3.45], [7.733, 0.646, 9.597], [0.32, 4.726, 9.566], [1.736, 2.294, 1.686], [7.644, 6.109, 7.934], [7.775, 5.259, 0.628], [3.013, 7.803, 7.669], [9.196, 7.111, 5.239]], "O": [[8.177, 0.64, 0.612], [1.609, 7.001, 8.163], [5.439, 8.337, 0.251], [2.708, 9.273, 6.74], [6.352, 10.405, 8.992], [9.989, 8.802, 5.221], [2.003, 4.531, 10.097], [4.184, 2.062, 4.257], [6.711, 7.819, 8.204], [10.467, 6.318, 10.025], [0.286, 0.002, 7.164], [0.949, 9.129, 2.734], [7.986, 10.107, 6.688], [9.777, 3.495, 10.009], [4.374, 4.606, 5.542], [10.262, 9.604, 0.484], [1.344, 6.32, 2.134], [3.905, 6.072, 0.878], [9.739, 7.108, 3.466], [3.834, 6.703, 6.555], [8.007, 3.273, 5.147], [1.724, 1.768, 3.365], [4.334, 0.536, 7.164], [3.622, 2.128, 9.488], [9.114, 4.917, 1.716], [10.113, 3.087, 3.456], [5.703, 2.856, 6.774], [4.006, 8.242, 9.064], [7.481, 3.476, 0.404], [5.208, 8.789, 5.269], [7.692, 5.399, 9.556], [7.85, 2.115, 2.62], [3.146, 8.676, 1.582], [5.318, 6.514, 3.826], [7.465, 7.762, 5.025], [0.918, 3.908, 1.691], [0.42, 4.785, 7.832], [8.939, 9.935, 2.753], [2.834, 0.848, 1.009], [9.566, 5.352, 5.149], [8.761, 7.138, 6.984], [6.686, 1.193, 5.034], [10.565, 3.134, 6.038], [3.327, 5.056, 3.072], [1.439, 0.01, 9.344], [3.275, 3.201, 1.206], [9.326, 0.384, 9.023], [8.536, 4.358, 7.503], [7.912, 8.644, 0.675], [9.687, 0.901, 4.862], [1.723, 4.848, 5.387], [1.749, 8.111, 10.438], [3.166, 10.268, 4.104], [6.351, 5.641, 6.851], [5.842, 3.969, 2.68], [6.306, 8.636, 2.781], [0.298, 1.379, 1.172], [1.865, 1.332, 5.616], [5.422, 1.638, 0.813], [6.637, 6.351, 1.432], [10.393, 8.668, 8.758], [7.378, 2.104, 8.685], [2.731, 7.497, 4.346], [4.26, 4.823, 8.341], [2.205, 3.002, 7.507]], "Si": [[2.907, 1.125, 4.325], [0.653, 7.485, 9.349], [4.785, 5.396, 6.943], [8.839, 9.927, 1.15], [6.042, 7.902, 4.217], [3.918, 1.917, 0.392], [6.591, 8.002, 1.336], [1.193, 4.039, 6.688], [9.11, 4.055, 6.024], [10.634, 10.257, 8.732]], "Zr": [[10.526, 5.217, 3.063], [6.26, 1.031, 7.091], [5.703, 3.164, 4.844], [9.515, 2.726, 1.357], [1.505, 9.936, 0.84], [2.447, 0.68, 7.526]]}}, "run_times": ["melt and quench on the learned potential PET-MAD-S 1.6 (with VASP's single points, to correct its pressure), 6 runs (100 to 103 atoms): 5,794 to 6,990 s each on 4 vCPUs (AMD EPYC, Intel Xeon).", "r²SCAN+rVV10 relaxation in VASP, 6 runs (100 to 103 atoms): 256 to 338 s each on 16 vCPUs (AMD EPYC, Intel Xeon).", "r²SCAN response to a field in VASP, 4 runs (100 to 103 atoms): 461 to 1,028 s each on 16 vCPUs (AMD EPYC, Intel Xeon).", "r²SCAN+rVV10 force constants in VASP, 4 runs (100 to 103 atoms): 393 to 672 s each on 16 vCPUs (AMD EPYC).", "r²SCAN+rVV10 elastic constants in VASP, 6 runs (100 to 103 atoms): 637 to 1,025 s each on 16 vCPUs (AMD EPYC, Intel Xeon).", "HSE06 levels in VASP, 4 runs (100 to 103 atoms): 137 to 167 s each on 16 vCPUs (AMD EPYC).", "r²SCAN optical spectrum in VASP, 4 runs (100 to 103 atoms): 343 to 718 s each on 16 vCPUs (AMD EPYC, Intel Xeon)."]}